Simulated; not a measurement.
{"series": "Atoms on a site of Sb, beside a vacancy on a site of Sb, in monolayer antimonene", "what_changes": "what is put in", "about": "These values are gathered from the members' own records, and the series may have further members that aren't given here. A pair of members is compared in the methods that have both. The methods disagree on it if two put it in opposite orders, each by more than any stated margin, and it's otherwise too close to tell if one is within that margin. Signs are counted likewise. A percentage is null where the mean size is within the margin. Agreement between methods doesn't show that they're right.", "quantities": [{"quantity": "the neutral defect's formation energy, with every element from its own phase, in eV", "methods_and_checks": ["Plane-wave DFT, of single defects or pairs in free-standing monolayers, in cells of 72 to 252 sites at Γ, with no spin–orbit coupling. Each charge's lowest shape and spin was searched for, and charged cells are corrected to a lone defect. HSE06, r²SCAN+rVV10 and rev-vdW-DF2 are relaxed on their own lattices. The screened hybrid, whose exact exchange follows the sheet's screening, is a single point on HSE06's structure. X_Y is X on a site of Y, v a vacancy, ad an adatom and i an interstitial. The levels missed their lab check, by about 15% of the gap against 12 that were measured on substrates, and ordered those no better than chance. HSE06's type of doping was right in 24 of 26 cases. No formation energy was checked against a measurement."], "members": [{"member": "v_Sb–v_Sb", "note": "The defect overlaps its images, so this value depends on the cell's size. In r²SCAN+rVV10 it moves by +0.32 eV from Γ to the zone's boundary.", "HSE06": 1.99, "r²SCAN+rVV10": 1.78, "rev-vdW-DF2": 1.47}, {"member": "O_Sb–v_Sb", "note": "The defect overlaps its images, so this value depends on the cell's size. In r²SCAN+rVV10 it moves by +0.23 eV from Γ to the zone's boundary.", "HSE06": -0.04, "r²SCAN+rVV10": -0.44, "rev-vdW-DF2": -0.68}], "agreement": {"margin": 0.1, "all methods": {"on_each_member's_sign": {"agree": 1, "disagree": 0, "too_close_to_tell": 1}, "on_each_pair's_order": {"agree": 1, "disagree": 0}}, "r²SCAN+rVV10 against HSE06": {"on_each_member's_sign": {"agree": 1, "disagree": 0, "too_close_to_tell": 1}, "on_each_pair's_order": {"agree": 1, "disagree": 0}, "mean_difference": -0.305, "mean_absolute_difference_as_percent_of_the_mean_size": 30.0, "mean_absolute_difference_in_changes_between_members_as_percent_of_their_mean_size": 9.4}, "rev-vdW-DF2 against HSE06": {"on_each_member's_sign": {"agree": 1, "disagree": 0, "too_close_to_tell": 1}, "on_each_pair's_order": {"agree": 1, "disagree": 0}, "mean_difference": -0.58, "mean_absolute_difference_as_percent_of_the_mean_size": 57.1, "mean_absolute_difference_in_changes_between_members_as_percent_of_their_mean_size": 5.9}}}, {"quantity": "the (0/-1) level, in eV above the middle of each method's own gap", "methods_and_checks": ["Plane-wave DFT, of single defects or pairs in free-standing monolayers, in cells of 72 to 252 sites at Γ, with no spin–orbit coupling. Each charge's lowest shape and spin was searched for, and charged cells are corrected to a lone defect. HSE06, r²SCAN+rVV10 and rev-vdW-DF2 are relaxed on their own lattices. The screened hybrid, whose exact exchange follows the sheet's screening, is a single point on HSE06's structure. X_Y is X on a site of Y, v a vacancy, ad an adatom and i an interstitial. The levels missed their lab check, by about 15% of the gap against 12 that were measured on substrates, and ordered those no better than chance. HSE06's type of doping was right in 24 of 26 cases. No formation energy was checked against a measurement."], "members": [{"member": "v_Sb–v_Sb", "note": "HSE06's gap is 1.80 eV.", "HSE06": 0.78, "screened hybrid": 0.71, "r²SCAN+rVV10": 0.67, "rev-vdW-DF2": 0.68}, {"member": "O_Sb–v_Sb", "note": "HSE06's gap is 1.80 eV. The defect overlaps its images, so this value depends on the cell's size. In r²SCAN+rVV10 it moves by -0.13 eV from Γ to the zone's boundary.", "HSE06": 0.81, "screened hybrid": 0.75, "r²SCAN+rVV10": 0.76, "rev-vdW-DF2": 0.79}], "agreement": {"margin": 0.1, "all methods": {"on_each_member's_sign": {"agree": 2, "disagree": 0}, "on_each_pair's_order": {"agree": 0, "disagree": 0, "too_close_to_tell": 1}}, "screened hybrid against HSE06": {"on_each_member's_sign": {"agree": 2, "disagree": 0}, "on_each_pair's_order": {"agree": 0, "disagree": 0, "too_close_to_tell": 1}, "mean_difference": -0.065, "mean_absolute_difference_as_percent_of_the_mean_size": 8.2, "mean_absolute_difference_in_changes_between_members_as_percent_of_their_mean_size": null}, "r²SCAN+rVV10 against HSE06": {"on_each_member's_sign": {"agree": 2, "disagree": 0}, "on_each_pair's_order": {"agree": 0, "disagree": 0, "too_close_to_tell": 1}, "mean_difference": -0.08, "mean_absolute_difference_as_percent_of_the_mean_size": 10.1, "mean_absolute_difference_in_changes_between_members_as_percent_of_their_mean_size": null}, "rev-vdW-DF2 against HSE06": {"on_each_member's_sign": {"agree": 2, "disagree": 0}, "on_each_pair's_order": {"agree": 0, "disagree": 0, "too_close_to_tell": 1}, "mean_difference": -0.06, "mean_absolute_difference_as_percent_of_the_mean_size": 7.5, "mean_absolute_difference_in_changes_between_members_as_percent_of_their_mean_size": null}}}]}